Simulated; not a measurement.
{"formula": "Co2GaAl", "space_group": "Fm-3m", "property": "surface energy and work function", "of": {"face": "(1 0 0)", "termination": "half a plane of GaAl, with 2 Co at 1.45 Å beneath it as cut"}, "method": {"name": "r²SCAN on a slab", "program": "dft", "known_error": "In our r²SCAN tests on four faces of Fe and Ni, work functions were 0.25 to 1.0 eV too low, and Fe's mean surface energy matched measurement; other magnets' are untested."}, "notes": ["The slab was started in the crystal's magnetic order, and no other was tried at the face.", "The surface stress is rough: in our test on one face of a metal, it went from 0.8 to 1.9 N/m with the mesh and the thickness.", "The moments are sizes, for each element's outermost atoms, however deep those lie. Each is within a sphere whose radius is about 0.4 of its atom's shortest bond, so a change in that bond at the face changes the value by that alone.", "The cut leaves half of one plane on each side, and a face that ends in a whole plane can have very different values.", "The cut breaks 25.3 Co–Al (2.46 Å), 25.3 Co–Ga (2.46 Å) and 12.6 Ga–Al (2.81 Å) bonds per nm², for the two new faces together.", "The slab is bare and stoichiometric. A learned potential (PET-OMat) chose its cut and starting positions, from which r²SCAN relaxed it. A reconstruction may have been missed, and no other thickness was tried.", "The remaining notes are on the crystal's structure and ground state.", "r²SCAN puts the magnetic metals Cr, Fe and Co too low in energy beside many of their compounds, so one that has been made can seem unstable, most of all where that element is among its competing phases.", "r²SCAN can give a metal moments that are too large, or that the real one lacks, and can choose the wrong order."], "caution": "Some of these results are doubtful; see the notes after them.", "structure": {"cell": {"a": 5.69}, "sites": [["Co", "8c", 0.25, 0.25, 0.25], ["Ga", "4a", 0, 0, 0], ["Al", "4b", 0.5, 0.5, 0.5]], "relaxed_in": "r²SCAN", "starting_structure": "a calculated one from the Alexandria database", "slab": {"atoms": 32, "thickness_A": 11.6, "surface_cell": {"a": 5.62, "b": 5.62, "gamma": 90.0}}}, "values": {"surface_energy_J_per_m2": 2.61, "work_function_eV": 4.44, "tensile_surface_stress_averaged_over_directions_N_per_m": 2.5, "outer_atoms_move_out_from_slab_middle_A": {"Ga": -0.1, "Al": -0.14}, "moment_within_spheres_of_topmost_atoms_μB": {"Co": 1.15}, "their_moment_within_spheres_in_the_crystal_μB": {"Co": 0.7}}, "ground_state": {"method": "r²SCAN", "program": "dft", "energy_above_hull_meV_per_atom": 2, "magnetic_order": "antiferromagnetic"}, "notes_on_the_results": {"notes": ["Those differ slightly, which adds to the error of any difference between the runs, and can by itself fail a check.", "Another cut of this face gives 2.57 J/m², as the mean of its two sides.", "The remaining notes are on the crystal's structure and ground state.", "In its magnetic order, a distortion strains the crystal by up to 2.2%, which is averaged out in the structure that is given."]}, "run_times": {"this_property": ["The learned potential PET-OMat, first guess at the structure, which DFT may not use (8 atoms): 15 s on 4 vCPUs (Intel Xeon).", "The learned potential PET-OMat, screening and relaxations of candidate slabs, 3 runs (at most 96 atoms): from 27 s (1 face) to 76 s (7 faces) on 16 vCPUs, summing to 2.5 min.", "r²SCAN relaxation in a fixed cell, 5 runs (spin-polarised, cell with vacuum): from 61 s (32 atoms, 49 k-points, 5 steps) to 7.5 min (64 atoms, 30 k-points, 6 steps) on 16 vCPUs, summing to 18 min.", "r²SCAN single point, 11 runs (spin-polarised): from 10 s (8 atoms, 2,352 k-points) to 5.2 min (64 atoms, 56 k-points, cell with vacuum) on 16 vCPUs, summing to 22 min.", "r²SCAN relaxation in a fixed cell (16 atoms, 100 k-points, spin-polarised, cell with vacuum, 5 steps): 13 min on 16 vCPUs (Intel Xeon).", "Together these used 15 vCPU-hours.", "These runs were for 6 cuts of its faces together."]}}